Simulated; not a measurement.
{"material": "amorphous Ta₆₉Si₃₁ oxide", "nominal_atomic_percent": {"O": 70.1, "Si": 9.27, "Ta": 20.63}, "how_its_cells_were_made": "The learned potential PET-MAD-S 1.6 cooled 6 melts of about 97 atoms (starting temperature 4200 to 4500 K) at 92 to 99 K/ps, with its pressure corrected to DFT's, to 45% of their starting temperature, and then to 300 K in a few ps. VASP, in r²SCAN+rVV10 without spin, then relaxed each glass's atoms and volume at 0 K. Springs kept the hot anions from pairing. So fast a quench leaves more disorder than a real glass has, and the composition may really crystallise or unmix.", "cell": "Number 2 of 6. One cell's values scatter about the glass's.", "atoms_in_the_cell": {"O": 68, "Si": 9, "Ta": 20}, "structure": {"method": "A learned potential's quench, last relaxed in r²SCAN+rVV10 by our DFT code.", "cubic_cell_side_angstrom": 11.272, "positions_angstrom": {"O": [[8.98, 4.18, 3.94], [9.62, 6.21, 2.08], [6.66, 3.52, 6.82], [1.07, 8.98, 5.5], [7.46, 4.69, 1.73], [7.38, 1.45, 8.61], [0.04, 3.86, 2.11], [1.72, 10.73, 3.43], [10.75, 3.53, 10.81], [3.13, 1.7, 7.88], [10.68, 9.45, 3.3], [2.58, 0.57, 5.67], [1.44, 6.82, 7.15], [5.38, 10.6, 7.35], [9.21, 4.51, 6.9], [0.15, 5.23, 5.26], [1.9, 3.09, 5.9], [4.85, 6.44, 2.28], [7.16, 7.15, 1.24], [4.47, 3.56, 9.55], [1.23, 9.08, 9.28], [0.34, 5.99, 0.13], [4.27, 3.54, 2.51], [4.24, 10.25, 4.42], [8.05, 10.31, 7.63], [7.99, 10.49, 10.11], [2.97, 8.99, 1.99], [10.62, 9.09, 7.37], [4.4, 2.6, 5.78], [3.6, 1.27, 3.41], [8.82, 1.95, 6.27], [2.18, 5.32, 2.03], [3.28, 9.8, 10.81], [8.49, 1.38, 3.55], [7.38, 10.11, 4.75], [9.92, 10.82, 5.47], [8.24, 6.81, 8.36], [9.07, 2.66, 1.42], [5.2, 8.55, 0.71], [3.6, 7.39, 9.04], [11.24, 1.44, 0.65], [5.05, 0.69, 9.73], [3.16, 9.2, 7.27], [6.41, 1.0, 5.62], [5.87, 9.11, 9.26], [3.45, 2.0, 0.37], [5.14, 6.07, 10.91], [0.82, 9.85, 0.52], [5.58, 8.31, 6.15], [10.6, 5.99, 9.09], [1.62, 2.79, 9.79], [10.6, 11.14, 9.46], [7.76, 4.26, 8.92], [6.37, 2.05, 1.77], [3.35, 5.03, 7.54], [6.46, 3.22, 4.22], [2.38, 5.33, 10.05], [7.6, 5.99, 5.7], [8.72, 5.91, 10.9], [9.59, 8.28, 9.94], [0.86, 7.46, 2.62], [3.05, 5.42, 4.79], [4.65, 11.04, 1.45], [5.6, 6.34, 8.0], [9.74, 7.36, 5.11], [1.78, 0.37, 9.96], [10.17, 2.3, 8.75], [0.82, 4.38, 7.9]], "Si": [[5.58, 7.0, 0.9], [4.05, 9.61, 0.96], [3.0, 2.0, 6.31], [9.27, 6.72, 9.62], [10.59, 2.89, 1.07], [5.99, 2.62, 5.64], [8.27, 5.99, 1.18], [1.75, 10.06, 10.43], [2.99, 0.02, 4.22]], "Ta": [[1.82, 4.96, 6.33], [9.49, 5.37, 5.25], [10.52, 9.06, 5.14], [7.24, 5.47, 7.44], [3.6, 1.94, 9.7], [8.52, 2.8, 7.98], [4.54, 1.67, 1.83], [0.25, 5.8, 1.88], [9.43, 9.83, 8.87], [4.8, 8.37, 7.97], [1.37, 8.58, 7.41], [0.16, 1.56, 10.03], [6.59, 10.99, 8.98], [3.67, 5.19, 3.03], [7.72, 3.1, 2.73], [1.1, 9.31, 2.3], [8.37, 0.55, 5.14], [0.63, 4.74, 9.71], [4.09, 5.52, 9.28], [5.72, 10.09, 5.58]]}}, "density": {"method": "The volume that VASP's r²SCAN+rVV10 gave after the learned potential's quench.", "known_error": "It was 4% from the measured density (root mean square) in 45 oxide glasses and dense films.", "g_per_cm3": 5.75}, "thermal_conductivity": {"method": "Calculated by the harmonic theory of Allen and Feldman, in r²SCAN+rVV10 without spin, by our plane-wave PAW DFT code. That relaxed the cell's atoms again at its volume, to 0.003 eV/Å, and found its force constants by perturbation theory, at 500 eV and Γ. They were interpolated to 4×4×4 wavevectors, with the long-ranged forces of the Born charges. A mode's diffusivity sums its couplings to the others by the heat flux, and we gave that sum's delta function a Gaussian's standard deviation of 1.2 meV, which is four spacings of the lower half of the modes. The modes have Bose–Einstein statistics, and the structure is frozen at every temperature. Anharmonicity, the long free paths of sound waves, any electrons' heat and a film's interfaces are left out.", "known_error": "It usually reads low, and it failed its check on films. For about 55 bulk oxide glasses at room temperature, it gave a median 0.8 of the measured value, and 0.65 to 1.1 for eight in ten. About a quarter of those were measured as diffusivities, which we multiplied by our own heat capacities. For 19 oxide and nitride films the median was 0.8 too, but that range was 0.5 to 1.6, and it predicted the changes between one laboratory's films no better than assuming none. In–Zn and In–Ga–Zn oxides read 0.45 to 0.75, and no oxide of Hf or Zr could be checked. Other temperatures are nearly unchecked, and the cold values can be much lower still, as Si₃N₄'s was at 100 K.", "at_300_k_w_per_m_k": 0.609, "along_x_y_and_z_at_300_k_w_per_m_k": [0.632, 0.645, 0.551], "by_temperature_w_per_m_k": {"100 K": 0.324, "150 K": 0.432, "200 K": 0.508, "250 K": 0.565, "300 K": 0.609, "400 K": 0.671, "500 K": 0.71, "600 K": 0.735}}, "dielectric_response": {"method": "Perturbation theory in r²SCAN+rVV10 by our DFT code, on a shifted 2×2×2 mesh, with the ions' part from the harmonic modes at Γ. One soft mode can dominate that part in a cell.", "known_error": "These weren't themselves checked against measurements. In 356 oxide cells both constants were a median 2% above those of a method in VASP, whose static constant erred by about 25% against measured oxides. That one was 1.6 to 1.8 times too high for five of nine films with much La or Zr, and only 0.4 to 0.6 of the four highest measured constants, those of Nb₂O₅, SrTa₂O₆, LaLuO₃ and a bismuth borate.", "electronic_dielectric_constant": 3.45, "static_dielectric_constant": 12.8, "mean_born_charges_e": {"O": -2.21, "Si": 3.82, "Ta": 5.78}}, "run_times": ["r²SCAN+rVV10 relaxation, perturbation theory with a field and Allen–Feldman sums in our DFT code (97 atoms): 498 s on 16 vCPUs (AMD EPYC)."]}